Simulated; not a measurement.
{"formula": "K2BeSi4O10", "space_group": "P2_1/c", "property": "spin–orbit splittings at the band edges", "method": {"name": "r²SCAN with spin–orbit coupling", "program": "dft", "known_error": "In our tests on 11 semiconductors with no atom heavier than tellurium, r²SCAN's split-off energies were typically 5% under the measured ones (in Carrier and Wei, arXiv:cond-mat/0403409), while its gaps are usually too narrow, and its spin splittings have had only one test against measurement (Sakano et al., arXiv:1205.3005)."}, "notes": ["The bands, and so the gap, were made self-consistent with spin–orbit coupling, with no atom moved.", "The crystal has an inversion, which with time reversal keeps every level twofold, so no band's spins are split.", "Coordinates of k are in the reciprocal axes of the conventional cell.", "The remaining notes are on the crystal's structure and ground state.", "The gap in r²SCAN is typically 20 to 30% too narrow, by our tests."], "structure": {"cell": {"a": 6.963, "b": 9.742, "c": 15.048, "beta": 113.83}, "sites": [["K", "4e", 0.1068, 0.076, 0.3656], ["K", "4e", 0.135, 0.124, 0.0904], ["Be", "4e", 0.1518, 0.6334, 0.6944], ["Si", "4e", 0.2971, 0.0743, 0.8349], ["Si", "4e", 0.3325, 0.7353, 0.0655], ["Si", "4e", 0.3527, 0.7166, 0.3696], ["Si", "4e", 0.439, 0.0477, 0.6705], ["O", "4e", 0.0747, 0.0634, 0.8382], ["O", "4e", 0.1773, 0.6755, 0.5946], ["O", "4e", 0.1816, 0.7346, 0.2625], ["O", "4e", 0.2526, 0.7401, 0.9471], ["O", "4e", 0.2761, 0.0789, 0.7217], ["O", "4e", 0.3276, 0.5144, 0.7565], ["O", "4e", 0.3293, 0.5716, 0.0896], ["O", "4e", 0.4226, 0.2141, 0.8874], ["O", "4e", 0.4374, 0.1865, 0.607], ["O", "4e", 0.4423, 0.5591, 0.3893]], "relaxed_in": "r²SCAN", "starting_structure": "a calculated one from the Materials Project"}, "values": {"r²SCAN_gap_without_the_coupling_eV": 5.48, "r²SCAN_gap_with_the_coupling_eV": 5.48, "valence_top_at": "near k = (0.42, 0, −0.42)", "conduction_bottom_at": "Γ", "valence_spin_splitting_meV": 0, "valence_spin_splitting_coefficient_α_eV_Å": 0, "conduction_spin_splitting_meV": 0, "conduction_spin_splitting_coefficient_α_eV_Å": 0}, "ground_state": {"method": "r²SCAN", "program": "dft", "energy_above_hull_meV_per_atom": 0, "magnetic_order": "none"}, "notes_on_the_results": {"notes": ["Without the coupling, neither edge is a threefold level that lies clear of the other bands, so no split-off energy is given."]}, "run_times": {"this_property": ["r²SCAN+SOC single point with band energies (68 atoms, 12 k-points, with a search for the band edges over many further k-points): 1.9 min on 16 vCPUs (Intel Xeon)."]}}